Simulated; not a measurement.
{"formula": "K2Hg3Ge2Se8", "space_group": "Aea2", "property": "spin–orbit splittings at the band edges", "method": {"name": "r²SCAN with spin–orbit coupling", "program": "dft", "known_error": "In our tests on 11 semiconductors with no atom heavier than tellurium, r²SCAN's split-off energies were typically 5% under the measured ones (in Carrier and Wei, arXiv:cond-mat/0403409), while its gaps are usually too narrow, and its spin splittings have had only one test against measurement (Sakano et al., arXiv:1205.3005)."}, "notes": ["The bands, and so the gap, were made self-consistent with spin–orbit coupling, with no atom moved.", "Coordinates of k are in the reciprocal axes of the conventional cell.", "The remaining notes are on the crystal's structure and ground state.", "Without spin–orbit coupling, a narrow gap in r²SCAN+rVV10 of a compound of Sb, Te, Hg or Tl can be too wide as well as too narrow."], "structure": {"cell": {"a": 19.97, "b": 10.138, "c": 8.491}, "sites": [["K", "8b", 0.1206, 0.2109, 0], ["Hg", "4a", 0, 0, 0.3523], ["Hg", "8b", 0.2422, 0.4573, 0.1847], ["Ge", "8b", 0.1314, 0.2156, 0.501], ["Se", "8b", 0.0316, 0.2372, 0.3483], ["Se", "8b", 0.119, 0.0218, 0.6549], ["Se", "8b", 0.1321, 0.4112, 0.6538], ["Se", "8b", 0.2274, 0.2089, 0.3489]], "relaxed_in": "r²SCAN+rVV10", "starting_structure": "a measured one from the Crystallography Open Database"}, "values": {"r²SCAN_gap_without_the_coupling_eV": 1.2, "r²SCAN_gap_with_the_coupling_eV": 1.19, "valence_top_at": "zone-boundary point k = (0, 1, 0)", "conduction_bottom_at": "Γ", "valence_spin_splitting_meV": 0, "valence_spin_splitting_coefficient_α_eV_Å": 0.26, "conduction_spin_splitting_meV": 0, "conduction_spin_splitting_coefficient_α_eV_Å": 0.11}, "ground_state": {"method": "r²SCAN+rVV10", "program": "dft", "energy_above_hull_meV_per_atom": 0, "magnetic_order": "none"}, "notes_on_the_results": {"notes": ["Without the coupling, neither edge is a threefold level that lies clear of the other bands, so no split-off energy is given.", "Spins at the valence edge: the band's two branches lie within 1 meV of each other. Near the zone-boundary point k = (0, 1, 0) they part by 2αk, with a linear coefficient α of 0.26 eV Å along [0 1 0], 0.09 along [1 0 0], and next to nothing at right angles to both. The spins mix Rashba's pattern with Dresselhaus's. Their component along any one axis makes up at most 89% of their squared length, with each direction of k weighted by its splitting squared. Rashba's pattern makes up 19% of the spins' squared length, with the same weights.", "Spins at the conduction edge: the band's two branches lie within 1 meV of each other. Near Γ they part by 2αk, with a linear coefficient α of 0.11 eV Å along [1 0 0] and next to nothing across it. The spins keep mostly to one axis, along [0 1 0]. Their component along it makes up 100% of their squared length, with each direction of k weighted by its splitting squared. Rashba's pattern makes up 56% of the spins' squared length, with the same weights."]}, "run_times": {"this_property": ["r²SCAN single point (30 atoms, 16 k-points): 36 s on 4 vCPUs (AMD EPYC).", "r²SCAN single point (30 atoms, 48 k-points): 29 s on 16 vCPUs (AMD EPYC).", "r²SCAN single point with band energies, 2 runs (30 atoms, 16 k-points): 16 s (bands at 8 k-points) and 36 s (bands at 34 k-points) on 16 vCPUs (AMD EPYC).", "r²SCAN+SOC single point with band energies (30 atoms, 16 k-points, with a search for the band edges over many further k-points): 6.8 min on 16 vCPUs (AMD EPYC).", "Together these used 2.2 vCPU-hours."]}}